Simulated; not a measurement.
{"formula": "La4NSe2S", "space_group": "P2/m", "property": "optical response and colour of a metal", "method": {"name": "r²SCAN+rVV10", "program": "dft", "known_error": "In our tests on 21 metals, its reflectance near 633 nm missed the measured one by 4 percentage points in the median, but by 19 to 28 in copper, TiN and AuAl₂, and in an earlier test by 38 in VN."}, "notes": ["The spectrum is that of independent particles, without local fields or spin–orbit coupling. The free electrons' damping isn't calculated, but taken as 0.1 eV. The transitions between bands are smeared by 0.1 eV, and their lifetimes, which would smooth peaks and dips, are left out.", "A reflectance is a flat surface's at normal incidence, and the colour is that of its mirror reflection in daylight. They and ε are means over polarisations. The film is free-standing and has that mean ε, and the sunlight is AM1.5G. The sphere is far smaller than the wavelength, and a value for a range is a mean over photon energy. The dip is the lowest clear local minimum from 390 to 750 nm, and its place is only rough.", "r²SCAN+rVV10 misplaces the f levels of La, so the transitions from or to them are unreliable.", "The lowest plasmon is taken as the first energy at which ε₁ rises through zero with an ε₂ under 2, or under 5 if that zero is sharp. The strongest peak of energy loss can lie far higher."], "values": {"unscreened_plasma_energy_of_free_electrons_eV": 2.87, "least_unscreened_plasma_energy_over_polarisations_eV": 2.39, "polarisation_of_plasmon_and_onset": "in the direction in which the crystal conducts best", "lowest_plasmon_eV": 2.02, "interband_onset_eV": null, "width_of_clear_window_above_plasmon_eV": 0.0, "reflectance_percent": {"450 nm": 17, "550 nm": 8, "633 nm": 33, "650 nm": 40}, "permittivity_at_633_nm": {"ε1": -0.89, "ε2": 2.3}, "dip_in_reflectance": {"wavelength_nm": 550, "reflectance_percent": 8}, "interband_ε2": {"0.5 eV": 39, "0.75 eV": 41, "1 eV": 22, "1.25 eV": 12, "1.5 eV": 6.0, "2 eV": 2.0, "3 eV": 2.7, "5 eV": 5.8}, "plasmonic_quality_−ε1/ε2_at_633_nm": 0.39, "colour_CIELAB": {"L*": 43, "a*": 30, "b*": -8, "C*": 31}, "sunlight_absorbed_by_an_opaque_piece_percent": 55, "daylight_through_a_10_nm_film_percent": 82, "width_of_hyperbolic_range_eV": 0.0, "absorption_of_a_small_sphere_in_water_um2_per_um3": {"400 to 700 nm": 19, "700 to 1350 nm": 17}, "mean_interband_ε2_from_800_to_2500_nm": 24}, "structure": {"cell": {"a": 7.115, "b": 4.06, "c": 7.27, "beta": 108.62}, "sites": [["La", "2m", 0.2369, 0, 0.7802], ["La", "2n", 0.2168, 0.5, 0.209], ["N", "1a", 0, 0, 0], ["Se", "1f", 0, 0.5, 0.5], ["Se", "1g", 0.5, 0, 0.5], ["S", "1e", 0.5, 0.5, 0]], "relaxed_in": "r²SCAN+rVV10", "starting_structure": "a calculated one from the Alexandria database"}, "ground_state": {"method": "r²SCAN+rVV10", "program": "dft", "energy_above_hull_meV_per_atom": 37, "magnetic_order": "none"}, "notes_on_the_results": {"notes": ["The free electrons' plasma energy is 2.87 eV (3.2 nearly perpendicular to the bc plane, 3.0 along b and 2.4 at 9° from c). The plasmon is given for light polarised in the direction in which the crystal conducts best. That polarisation's ε₁ first rises through zero at 0.48 eV, but with an ε₂ of 50 that is too damped to count as a plasmon. The lowest zero that is sharp, or has little loss, is the plasmon at 2.02 eV.", "Up to 8 eV, the mean ε₂ of the transitions between bands has local peaks of 41 at 0.6 eV and 9.1 at 5.7 eV. For light polarised in the direction in which the crystal conducts best, the ε₂ of the transitions between bands is already over 1 at 0.3 eV, the lowest energy that is looked at, so no onset is given. It is over 1 at the plasmon, so no clear window, in which it would stay under 1, opens there.", "At 633 nm, by axis, ε is −1.6 + 2.2i along b, −0.62 + 1.8i nearly perpendicular to the bc plane and −0.40 + 2.8i at 5° from c. Depending on the polarisation, the reflectance runs from 27 to 43%, a contrast of 16 points.", "Between 0.5 and 5 eV, a small sphere of it in water absorbs with its most prominent peak at 1.81 eV, where its cross-section for each volume is 58 μm² per μm³ and ε is −2.4 + 2.3i for the polarisation that absorbs most. The sphere's plasmon needs ε₁ near −3.5 and a small ε₂.", "From 0.35 eV to 0.81 eV, ε₁ is negative for one polarisation and positive for another, and that is the widest of several such stretches. But to count as hyperbolic it has to be larger in size than ε₂ in both, and no such range is 0.05 eV wide. Within that stretch it comes nearest at 0.68 eV, where ε is −16 + 48i at 6° from a and 13 + 36i nearly perpendicular to the ab plane."]}, "run_times": {"this_property": ["r²SCAN+rVV10 single point with independent-particle optics (8 atoms, 324 k-points, 104 empty bands): 39 min on 16 vCPUs (Intel Xeon)."]}}